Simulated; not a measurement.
{"formula": "Np2O2BrCl", "space_group": "P4mm", "property": "relaxed structure and formation energy", "method": {"name": "r²SCAN", "program": "dft", "known_error": "On compounds of Pa to Cm in our tests, with or without rVV10, it missed over 50 measured formation enthalpies by 0.07 to 0.08 eV per atom and 147 volumes by 2.2% on average."}, "notes": ["A learned potential took the relaxation's first steps, and DFT finished it. No distortion of lower symmetry was looked for, except any that an order of spins or orbitals brings, so the crystal may be unstable against one.", "The values with spin–orbit coupling rest on a further run, with no atom moved and the spins started along c. All the others leave it out. With Pa to Cm we haven't tested the coupling's effect on the formation energy against measurement, and it can differ much between functionals and between programs.", "The hull is built from a list of measured and predicted phases of these elements, in the same method. Most of those were relaxed by a learned potential and then loosely by DFT, which in a few left the potential's cell as it was.", "In our tests the cohesive energies of Th to Cm missed by up to 1 eV per atom.", "A label such as Np1 counts that element's sites, in the structure's order.", "Our list of phases has no other structure of this formula, so none was compared.", "A partly filled 5f shell has several states in r²SCAN, and a calculation can end in one that is up to 0.1 eV per atom above the lowest, with another gap and another ranking of the magnetic orders.", "The moments on neptunium are the spins alone, without the orbital moment, which opposes the spin and is usually as large or larger. The real moments on neptunium, and their order, may be quite different, or they may vanish.", "Neptunium has no stable isotope, so this crystal is radioactive.", "r²SCAN can choose the wrong magnetic order, or give one to a crystal that really has none."], "caution": "Some of these results are doubtful; see the notes after them.", "structure": {"cell": {"a": 4.029, "c": 7.241}, "sites": [["Np", "1a", 0, 0, 0], ["Np", "1b", 0.5, 0.5, 0.339], ["O", "2c", 0.5, 0, 0.1715], ["Br", "1a", 0, 0, 0.5447], ["Cl", "1b", 0.5, 0.5, 0.8224]], "relaxed_in": "r²SCAN", "before_relaxation": {"source": "a calculated one from the Open Quantum Materials Database", "space_group": "P4mm", "cell": {"a": 4.032, "c": 7.336}, "sites": [["Np", "1a", 0, 0, 0], ["Np", "1b", 0.5, 0.5, 0.3449], ["O", "2c", 0.5, 0, 0.1736], ["Br", "1a", 0, 0, 0.5504], ["Cl", "1b", 0.5, 0.5, 0.8206]]}}, "values": {"formation_energy_eV_per_atom": -3.067, "energy_above_hull_meV_per_atom": 0, "cohesive_energy_eV_per_atom": 5.91, "band_gap_eV": 0.97, "gap_is_direct": false, "least_direct_gap_eV": 1.36, "density_g_per_cm3": 8.78, "volume_Å3_per_atom": 19.59, "magnetic_order": "ferromagnetic", "kind_of_order_is_decided_in_this_method": false, "net_moment_μB_per_formula_unit": 8.0, "formation_energy_with_spin_orbit_eV_per_atom": -2.99, "band_gap_with_spin_orbit_eV": 0.92, "dimensions_of_bonding": 3, "is_polar": true, "nearest_neighbours_Å": {"Np–O": 2.35, "Np–Cl": 3.13, "Np–Br": 3.21}, "neighbours": {"Np1": "4 O at 2.37 Å, 4 Cl at 3.13 Å and 1 Br at 3.30 Å [1 more Br at 3.94 Å]", "Np2": "4 O at 2.35 Å, 4 Br at 3.21 Å and 1 Cl at 3.50 Å [1 more Cl at 3.74 Å]", "O": "4 Np (2 at 2.35 and 2 at 2.37 Å)", "Br": "5 Np (4 at 3.21 and 1 at 3.30 Å)", "Cl": "5 Np (4 at 3.13 and 1 at 3.50 Å)"}, "shortest_distances_of_other_pairs_Å": {"Np–Np": 3.76}, "lowest_mixture_of_other_formulas": [{"formula": "NpOBr", "space_group": "P4/nmm", "share_of_atoms": 0.5, "formation_energy_eV_per_atom": -2.959, "structure_is_by_analogy": true}, {"formula": "NpOCl", "space_group": "P4/nmm", "share_of_atoms": 0.5, "formation_energy_eV_per_atom": -3.176, "structure_is_by_analogy": true}], "energy_above_that_mixture_meV_per_atom": 0}, "notes_on_the_results": {"notes": ["Through its 4 O, 1 Br and 4 Cl, Np1 shares faces with 4 Np, edges with 8 Np, and corners with 4 Np. Through its 4 O, 4 Br and 1 Cl, Np2 shares faces with 4 Np, edges with 8 Np, and corners with 4 Np.", "The formation energy is relative to α-Np, O₂ molecules, solid Br₂ and Cl₂ molecules.", "The magnetic order is undecided, since an order that lay near or below parallel spins in rougher runs has no final run on this structure.", "The gap depends on the magnetic order: on the k-points of the final runs in r²SCAN, an order with opposed spins at +3.9 meV per Np has a gap about 0.3 eV wider than the given order's.", "A distortion to a lower symmetry strains the crystal by up to 0.2% and shifts atoms by up to 0.03 Å, which is averaged out in the structure that is given. Before that averaging, Np1 has 4 O (1 at 2.32, 2 at 2.37 and 1 at 2.41 Å); Np2 has 4 O (1 at 2.30, 2 at 2.35 and 1 at 2.40 Å).", "The band gap is indirect, from A to Γ. Both edges of the gap belong to the majority spin. The least direct gap within one spin lies at a point near k = (0.04, 0, 0). r²SCAN puts the filled 5f levels of neptunium too high and the empty ones too low, so the real gap may be much wider than r²SCAN's, as it was by 1.5 to 2 eV in our tests of three dioxides. Here k is in the reciprocal axes of the conventional cell."]}, "run_times": {"relaxation_and_ground_state": ["The learned potential PET-OMat, first guess at the structure, which DFT may not use (6 atoms): 15 s on 4 vCPUs (AMD EPYC).", "r²SCAN single point, 23 runs (spin-polarised): from 32 s (6 atoms, 150 k-points, light settings) to 2.7 min (6 atoms, 336 k-points) on 4 vCPUs (Intel Xeon), summing to 27 min.", "r²SCAN single point, 8 runs (spin-polarised): from 27 s (12 atoms, 128 k-points, light settings) to 2.5 min (12 atoms, 256 k-points) on 16 vCPUs, summing to 13 min.", "r²SCAN relaxation, 5 runs (spin-polarised): from 71 s (12 atoms, 54 k-points, 10 steps) to 4.4 min (12 atoms, 168 k-points, 4 steps) on 16 vCPUs, summing to 13 min.", "r²SCAN relaxation (6 atoms, 150 k-points, spin-polarised, 14 steps): 5.8 min on 4 vCPUs (Intel Xeon).", "r²SCAN single point with band energies (6 atoms, 336 k-points, bands at 307 k-points, spin-polarised): 68 s on 16 vCPUs (Intel Xeon).", "r²SCAN single point with band energies, 3 runs (6 atoms, spin-polarised): from 66 s (100 k-points, bands at 16 k-points) to 3.1 min (336 k-points, bands at 10 k-points) on 4 vCPUs (Intel Xeon), summing to 6.9 min.", "r²SCAN+SOC single point with band energies (6 atoms, 100 k-points, bands at 16 k-points): 2.0 min on 16 vCPUs (Intel Xeon).", "Together these used 10 vCPU-hours."]}}